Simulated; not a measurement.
{"formula": "Sn2P2S6", "space_group": "R-3", "property": "lattice thermal conductivity", "of": {"temperature_K": 300}, "method": {"name": "harmonic phonons by finite displacements in r²SCAN+rVV10", "program": "Our DFT code for the forces and phonopy 4.13 for the interpolation, with our own scripts for the force constants and sums", "known_error": "In our tests of r²SCAN, 11 of 136 crystals with a measured structure had an imaginary mode, and in 7 crystals whose lowest mode was at 20i to 73i cm⁻¹, VASP's lay within 9 cm⁻¹ of it."}, "notes": ["Wavevectors q are in the reciprocal axes of the conventional cell.", "The values leave out spin–orbit coupling.", "The remaining notes are on the crystal's structure and ground state.", "The gap in r²SCAN+rVV10 is typically 20 to 30% too narrow, by our tests."], "caution": "Some of these results are doubtful; see the notes after them.", "values": {"conductivity_W_per_m_K": null}, "structure": {"cell": {"a": 6.586, "c": 19.21}, "sites": [["Sn", "6c", 0, 0, 0.1885], ["P", "6c", 0, 0, 0.4425], ["S", "18f", 0.0746, 0.3271, 0.5866]], "relaxed_in": "r²SCAN+rVV10", "starting_structure": "a calculated one from the Materials Project"}, "ground_state": {"method": "r²SCAN+rVV10", "program": "our DFT code", "energy_above_hull_meV_per_atom": 65, "magnetic_order": "none"}, "notes_on_the_results": {"notes": ["No conductivity was calculated, since the Boltzmann equation needs every phonon to be real.", "There are imaginary modes at 1 of the 4 wavevectors that were calculated. The lowest calculated mode is 22i cm⁻¹ at q = (1/2, 0, 1/2). It has 70% of its kinetic energy on S and 20% on P. S moves furthest. So the crystal would probably distort at 0 K, unless zero-point motion prevents it. Heat can make such a structure stable, which harmonic phonons can't show.", "The remaining notes are on the crystal's structure and ground state.", "The crystal lies 65 meV per atom above another structure of this formula, a measured one (COD 7222638) in space group Pc."]}, "run_times": {"this_property": ["Our DFT code, r²SCAN+rVV10 single point (10 atoms, 128 k-points): 16 s on 4 vCPUs (AMD EPYC).", "Our DFT code, r²SCAN+rVV10 single point, 47 runs: from 8 s (10 atoms, 128 k-points) to 20 s (20 atoms, 64 k-points) on 16 vCPUs (AMD EPYC), summing to 11 min.", "Our DFT code, r²SCAN DFPT permittivity and Born charges with their ground state (10 atoms, 4×4×4 k-mesh, further k-points of its own for the field's response): 12 s on 16 vCPUs (AMD EPYC).", "phonopy, phonon spectrum and thermal properties from given force constants (10 atoms): 4 s on 4 vCPUs (AMD EPYC).", "phonopy, phonon density of states from given force constants (10 atoms): 2 s on 4 vCPUs (AMD EPYC).", "Together these used 3.1 vCPU-hours."]}}